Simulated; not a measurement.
{"formula": "Li2Sr3Si2", "space_group": "Pbcm", "property": "relaxed structure and formation energy", "method": {"name": "r²SCAN", "program": "dft", "known_error": "On alloys and other crystals with few anions or none in our tests, it missed measured formation enthalpies by 0.05 eV per atom and volumes by 1.5% on average. Its competing phases and elements may have used any of our builds. Put on one zero, their energies agreed within 0.13 meV per atom in nine of ten, but about one magnetic run in fifty ended in another state."}, "notes": ["A learned potential took the relaxation's first steps, and DFT finished it. No distortion of lower symmetry was looked for, except any that an order of spins or orbitals brings, so the crystal may be unstable against one.", "The hull is built from a list of measured and predicted phases of these elements, in the same method. Most of those were relaxed by a learned potential and then loosely by DFT, which in a few left the potential's cell as it was.", "A label such as Sr1 counts that element's sites, in the structure's order.", "The formation energy is relative to bcc Li, fcc Sr (ferromagnetic in r²SCAN, unlike the real metal; the moments lower that metal by about 8 meV per Sr atom) and diamond Si.", "Our list of phases has no other structure of this formula, so none was compared."], "caution": "Some of these results are doubtful; see the notes after them.", "structure": {"cell": {"a": 5.976, "b": 8.553, "c": 14.706}, "sites": [["Li", "8e", 0.1073, 0.0361, 0.0843], ["Sr", "4d", 0.1595, 0.7432, 0.25], ["Sr", "8e", 0.387, 0.1179, 0.6086], ["Si", "4c", 0.8433, 0.25, 0], ["Si", "4d", 0.3226, 0.0953, 0.25]], "relaxed_in": "r²SCAN", "before_relaxation": {"source": "a calculated one from the Alexandria database", "space_group": "Pbcm", "cell": {"a": 6.035, "b": 8.524, "c": 14.678}, "sites": [["Li", "8e", 0.1067, 0.0373, 0.0839], ["Sr", "4d", 0.156, 0.7449, 0.25], ["Sr", "8e", 0.3885, 0.1157, 0.6087], ["Si", "4c", 0.8411, 0.25, 0], ["Si", "4d", 0.3233, 0.0978, 0.25]]}}, "values": {"formation_energy_eV_per_atom": -0.387, "energy_above_hull_meV_per_atom": 16, "cohesive_energy_eV_per_atom": 2.94, "band_gap_eV": 0.59, "gap_is_direct": true, "least_direct_gap_eV": 0.59, "density_g_per_cm3": 2.94, "volume_Å3_per_atom": 26.85, "magnetic_order": "none", "dimensions_of_bonding": 3, "is_polar": false, "nearest_neighbours_Å": {"Li–Si": 2.72, "Sr–Si": 3.15}, "neighbours": {"Li": "3 Si (1 at 2.72, 1 at 2.76 and 1 at 2.80 Å), 1 Li at 2.86 Å and 6 Sr at 3.25 to 3.51 Å", "Sr1": "5 Si at 3.15 to 3.68 Å, 4 Li (2 at 3.41 and 2 at 3.51 Å) and 6 Sr (2 at 3.62, 2 at 3.96 and 2 at 4.05 Å)", "Sr2": "5 Si (3 at 3.24 to 3.36 and 2 at 3.79 Å), 4 Li at 3.25 to 3.42 Å and 6 Sr at 3.62 to 4.16 Å", "Si1": "4 Li (2 at 2.72 and 2 at 2.76 Å) and 8 Sr (2 at 3.36, 2 at 3.68 and 4 at 3.79 Å) [icosahedron]", "Si2": "2 Li at 2.80 Å (121° apart) and 7 Sr at 3.15 to 3.34 Å"}, "lowest_mixture_of_other_formulas": [{"formula": "Li2SrSi", "space_group": "Pmmn", "share_of_atoms": 0.571, "formation_energy_eV_per_atom": -0.357, "structure_is_by_analogy": true}, {"formula": "Sr2Si", "space_group": "Pnma", "share_of_atoms": 0.429, "formation_energy_eV_per_atom": -0.463, "structure_is_from": "the Materials Project"}], "energy_above_that_mixture_meV_per_atom": 16}, "notes_on_the_results": {"notes": ["With a gap as narrow as this crystal's, r²SCAN can put the wrong valley lowest, as it does in Ge.", "No moments survive from a start with parallel spins.", "The band gap is direct, at Γ.", "At its size, the gap in r²SCAN is typically 20 to 40% too narrow, by our tests, and can be under half the real one."]}, "run_times": {"relaxation_and_ground_state": ["The learned potential PET-MAD, first guess at the structure, which DFT may not use (28 atoms): 26 s on 4 vCPUs (AMD EPYC).", "r²SCAN single point (28 atoms, 12 k-points, spin-polarised): 61 s on 4 vCPUs (Intel Xeon).", "r²SCAN single point (28 atoms, 60 k-points): 6 s on 16 vCPUs (AMD EPYC).", "r²SCAN relaxation (28 atoms, 24 k-points, 6 steps): 27 s on 16 vCPUs (Intel Xeon).", "r²SCAN single point with band energies, 2 runs (28 atoms, 36 k-points): 24 s (bands at 4 k-points) and 48 s (bands at 66 k-points) on 16 vCPUs (Intel Xeon).", "Together these used 34 vCPU-minutes."]}}